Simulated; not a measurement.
{"formula": "Mn2(TeO3)Br2", "space_group": "P2_1/m", "property": "refractive index and optical absorption", "method": {"name": "r²SCAN+U+rVV10 by independent particles, moved to HSE06's gap, without excitons, local fields, phonons or spin–orbit coupling", "program": "dft", "known_error": "We have no test on magnets, and in our tests on 54 other crystals with direct gaps over 1.2 eV, it missed the refractive index measured below the gap by 3% on average."}, "notes": ["In a magnet one shift for all transitions is crude, and those within an ion's own shell, which colour many such crystals, are missing. Local fields would lower the index and the absorption most for light polarised perpendicular to its layers. In our tests on four layered semiconductors, that index less the one within the layers was 0.2 to 0.6 too high, so a large birefringence may be half the real one, and a small one many times too small or of the wrong sign. If p, d or f levels of Te form a band edge, spin–orbit coupling mixes them, which can brighten a weak or forbidden transition, though not one that parity forbids.", "Spin–orbit coupling, which is left out, narrows the band gap by an estimated 0.06 eV, and may move the onsets by as much.", "The onsets share the error of HSE06's gap. We have no test on such magnets, and in our tests on 44 magnetic insulators of 3d metals HSE06 missed the measured gap by 0.7 eV on average.", "The remaining notes are on the crystal's structure and ground state.", "In our tests on oxides of divalent Mn or Ni, the gap in r²SCAN with a U was mostly too narrow, by up to 1.8 eV.", "r²SCAN+U+rVV10 can choose the wrong magnetic order, or give one to a crystal that really has none."], "structure": {"cell": {"a": 5.418, "b": 6.863, "c": 8.382, "beta": 106.15}, "sites": [["Mn", "2a", 0, 0, 0], ["Mn", "2e", 0.2862, 0.25, 0.7995], ["O", "2e", 0.2646, 0.25, 0.0732], ["O", "4f", 0.2647, 0.546, 0.8555], ["Te", "2e", 0.5969, 0.25, 0.242], ["Br", "2e", 0.1589, 0.25, 0.4773], ["Br", "2e", 0.754, 0.25, 0.7589]], "relaxed_in": "r²SCAN+U+rVV10 (U = 1.7 eV on Mn)", "starting_structure": "a guess, made by putting other elements into another crystal's structure, and relaxing or resizing it with learned potentials"}, "values": {"refractive_index_at_long_wavelengths": 2.06, "electronic_permittivity": 4.25, "refractive_index_at_589_nm": 2.13, "refractive_index_at_589_nm_by_polarisation": {"along b": 2.05, "at 8° from c": 2.07, "nearly perpendicular to the bc plane": 2.27}, "birefringence_at_long_wavelengths": 0.186, "birefringence_at_589_nm": 0.219, "abbe_number": 21, "onset_of_direct_absorption_at_1_per_μm_eV": 3.99, "onset_above_band_gap_eV": 0.16, "onset_of_direct_absorption_at_10_per_μm_eV": 4.45, "direct_absorption_at_589_nm_per_μm": 0, "efficiency_of_an_ideal_solar_cell_0.5_μm_thick_by_direct_absorption_percent": 0.0}, "ground_state": {"method": "r²SCAN+U+rVV10", "program": "dft", "energy_above_hull_meV_per_atom": 11, "magnetic_order": "antiferromagnetic"}, "notes_on_the_results": {"notes": ["Every transition is moved up by 0.78 eV, which makes the least direct gap 3.87 eV, as in HSE06. The band gap in HSE06 is 3.83 eV, and without phonons nothing is absorbed between the two.", "The transition across r²SCAN+U+rVV10's least direct gap is forbidden or nearly so: its Kane energy 2|p|²/m is under 0.01 eV. The first transition at that point whose mean Kane energy is 1 eV or more lies 0.85 eV higher.", "The polarisations' onsets lie close together: their spread, from where one reaches 1 per μm to where all do, is 0.08 eV.", "Up to 11 eV, the mean ε₂, smoothed by 0.1 eV, has peaks of 4.2 at 5.3 eV, 4.2 at 6.1 eV and 4.1 at 9.7 eV."]}, "run_times": {"this_property": ["HSE06 single point with band energies (32 atoms, 12 k-points, bands at 6 k-points, spin-polarised): 56 s on 32 vCPUs (Intel Xeon).", "r²SCAN+U+rVV10 single point with independent-particle optics (32 atoms, 72 k-points, 36-point k-mesh for the optics, 313 bands, k·p interpolation between the k-points, spin-polarised): 3.1 min on 16 vCPUs (Intel Xeon).", "r²SCAN+U+rVV10 single point with independent-particle optics (32 atoms, 72 k-points, 1 k-point for the optics, 96 empty bands, spin-polarised): 74 s on 16 vCPUs (Intel Xeon).", "Together these used 99 vCPU-minutes."]}}